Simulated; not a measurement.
{"material": "Fd-3m LaMg₂(100) on Pm-3m ScPd₃(100)", "family": "joints between two conductors", "design": {"substrate": "ScPd3", "film": "LaMg2", "fit": 1}, "method": "One abrupt interface between two stoichiometric slabs in vacuum, at 0 K, with the film strained to the substrate. Indices are on the axes of each space group's standard setting. Each crystal was relaxed beforehand in r²SCAN+rVV10 in VASP. The learned potential PET-MAD ranked its faces and endings, and with D3 chose the arrangement, and but for magnetic metals and some other magnets set the film's thinning and inner displacements and each slab's far face, which DFT holds as they are. r²SCAN+rVV10 in our DFT code (PAW, 480 eV, dipole correction) relaxed up to 6 Å on each side of the interface, and the same atoms of each slab alone, for up to three pairs of endings. The values are those of the pair with the highest work of separation less the cost of its two cuts, which is the potential's less what the bare slabs gain in DFT.", "check_against_measurements": {"summary": "The works were compared with published values for 30 pairs. The 6 pairs of solid elements, whose values rest on estimated surface energies, were 0.27 J/m² off (root mean square), but the 24 of a metal on a carbide, nitride or boride, mostly measured as liquid drops and then raised by 28% (the median by which the solid metals' calculated surface energies exceed their liquids' measured surface tensions), were 1.3 J/m² too high on average, and their differences hardly beat predicting none (1.15 against 1.26 J/m²). The work functions of 41 faces, nearly all of elements, were 0.31 eV off, and 0.11 eV too low on average. Works between other compounds, and the distance, are unchecked. About a fifth of the library was added after this comparison: most of its magnets, ordered alloys and semimetals, every crystal of over 24 atoms, and those with Pr, Nd or a noble gas.", "properties": {"work of separation": {"bar": "missed, with an error in a change of 1.18 J/m², against a bar of 0.45 and 1.44 for predicting no change", "least_change_taken_as_resolved": "1.45 J/m²"}, "contact potential": {"bar": "missed, with an error in a change of 0.41 eV, against a bar of 0.30 and 0.82 for predicting no change", "least_change_taken_as_resolved": "0.45 eV"}}}, "warnings": ["Nothing tests how far the two crystals would react in time, or whether this interface could be grown. Other faces, endings or oxygen contents can give very different values."], "substrate": {"formula": "ScPd3", "space_group": "Pm-3m", "lattice_lengths_A": [3.966, 3.966, 3.966], "face": "(100)", "cells_in_the_ending": 1, "outer_planes_before_relaxing": "Pd₂, ScPd at 2.0 Å", "on_the_relaxed_bare_face": "each element's outermost atom lies at a depth of 0.0 Å for Pd and 1.9 Å for Sc", "bare_work_function_eV": 4.74}, "film": {"formula": "LaMg2", "space_group": "Fd-3m", "lattice_lengths_A": [8.759, 8.759, 8.759], "face": "(100)", "cells_in_the_ending": 1, "outer_planes_before_relaxing": "La, Mg₂ at 1.1 Å, La at 2.2 Å", "on_the_relaxed_bare_face": "each element's outermost atom lies at a depth of 0.0 Å for La and 0.7 Å for Mg", "note": "The lattice lengths are the unstrained crystal's, and the bare levels the strained film's.", "bare_work_function_eV": 2.97}, "fit": "2 cells of LaMg₂(100) on 5 of ScPd₃(100), with [010] along [012], in 78.6 Å² and 96 atoms; the film is strained by +1.2% and +1.2% in the plane and −0.5% along its normal", "values": {"work_of_separation_J_per_m2": 3.26, "shortest_distance_across_A": 2.62, "contact_potential_eV": -1.77}, "standard_errors": {"work_of_separation_J_per_m2": 0.01, "contact_potential_eV": 0.12, "shortest_distance_across_A": 0.03}, "definitions": {"work_of_separation_J_per_m2": "The energy to part the interface into two relaxed slabs, with the film still strained.", "shortest_distance_across_A": "The shortest distance between an atom of the substrate and one of the film.", "contact_potential_eV": "The film's work function less the substrate's, on the bare faces that join.", "standard_errors": "Rough allowances for tied endings, a field in a slab, charge in r²SCAN's bands or a semimetal's gap on the k-mesh. They aren't statistical, and leave out the method's own error."}, "search": ["the learned potential PET-MAD, with D3's dispersion, relaxed 48 placings of 6 pairs of endings, and has a work of separation of 3.28 J/m² for this one", "ScPd₃ ends, before relaxing and in one cell of its face, in Pd₂, ScPd at 2.0 Å", "LaMg₂ ends, before relaxing and in one cell of its face, in La, Mg₂ at 1.1 Å, La at 2.2 Å"], "other_endings": ["in the same DFT with LaMg₂ ending in Mg, La at 1.1 Å, Mg₂ at 2.2 Å (the cut goes through a plane of Mg₂, and leaves it partly filled, with Mg), which ranks 0.10 J/m² behind: contact potential −1.52 eV and work of separation 3.24 J/m², with a bare work function of 3.22 eV for LaMg₂ and Mg–Pd nearest across (its joined cell's furthest atom, of Mg, moved 1.50 Å; less sure, for a rearranged joined cell and a slab that may have changed form)", "in the same DFT with LaMg₂ ending in Mg₂, La at 1.1 Å, Mg₂ at 2.2 Å, which ranks 0.22 J/m² behind: contact potential −1.23 eV and work of separation 3.05 J/m², with a bare work function of 3.51 eV for LaMg₂ and Mg–Pd nearest across (its joined cell's furthest atom, of Mg, moved 0.42 Å)", "another pair of endings ties with the first, in this ranking or in the potential's alone, so its values could have come first"], "bonding": "shortest distance across 2.62 Å (Mg–Pd, the film's atom first); contacts within 1.17 times their covalent radii and 0.7 Å of both atoms' shortest: Mg–Pd 17.8 per nm² at 2.62–3.20 Å, La–Pd 15.3 per nm² at 2.67–3.30 Å", "structure": {"cell_A": [[3.966, 7.931, 0.0], [-7.931, 3.966, 0.0], [0.0, 0.0, 35.84]], "symbols": "Sc Pd Pd Pd Sc Pd Pd Pd Sc Pd Pd Pd Sc Pd Pd Pd Sc Pd Pd Pd Sc Pd Pd Pd Sc Pd Pd Pd Sc Pd Pd Pd Sc Pd Pd Pd Sc Pd Pd Pd Sc Pd Pd Pd Sc Pd Pd Pd Sc Pd Pd Pd Sc Pd Pd Pd Sc Pd Pd Pd Mg Mg La Mg Mg La Mg Mg La Mg Mg La Mg Mg La Mg Mg La Mg Mg La Mg Mg La Mg Mg La Mg Mg La Mg Mg La Mg Mg La", "substrate_atoms": 60, "positions_from_the_learned_potential_A": [[-3.97, 3.97, 6.58], [-1.99, 5.95, 6.58], [-3.97, 5.95, 8.5], [-1.98, 3.96, 8.5], [-3.97, 3.96, 10.52], [-1.98, 5.95, 10.49], [-3.96, 5.95, 12.48], [-1.98, 3.97, 12.47], [-3.95, 3.96, 14.43], [-1.98, 5.95, 14.49], [-4.11, 5.96, 16.55], [-1.96, 3.9, 16.41], [-3.97, 7.93, 6.58], [-1.99, 9.91, 6.58], [-3.97, 9.91, 8.5], [-1.98, 7.93, 8.5], [-3.97, 7.93, 10.52], [-1.98, 9.92, 10.49], [-3.97, 9.91, 12.46], [-1.99, 7.93, 12.47], [-3.98, 7.91, 14.42], [-1.99, 9.94, 14.42], [-3.98, 9.87, 16.4], [-2.0, 8.0, 16.42], [-7.93, 3.97, 6.58], [-5.95, 5.95, 6.58], [-0.0, 1.98, 8.5], [-5.95, 3.96, 8.5], [-3.97, 11.9, 10.52], [-5.95, 5.95, 10.49], [0.0, 1.98, 12.47], [-5.95, 3.97, 12.46], [-3.96, 11.89, 14.43], [-5.95, 5.91, 14.44], [0.01, 2.03, 16.4], [-5.84, 3.92, 16.51], [0.0, 3.97, 6.58], [1.98, 5.95, 6.58], [-0.0, 5.95, 8.5], [-5.95, 7.93, 8.5], [0.0, 3.96, 10.52], [1.98, 5.95, 10.49], [-0.01, 5.95, 12.47], [1.98, 3.97, 12.48], [0.01, 3.98, 14.42], [1.98, 5.98, 14.44], [0.15, 5.92, 16.56], [-5.94, 7.93, 16.39], [0.0, 7.93, 6.58], [-1.99, 1.98, 6.58], [-0.0, 9.91, 8.5], [1.98, 7.93, 8.5], [0.0, 7.93, 10.52], [-1.98, 1.98, 10.49], [0.0, 9.91, 12.46], [1.98, 7.93, 12.46], [-0.01, 7.93, 14.43], [-1.97, 1.95, 14.42], [-3.96, 1.98, 16.39], [1.88, 7.97, 16.52], [-0.48, 1.48, 29.26], [-1.48, 4.49, 29.26], [1.0, 6.95, 28.24], [0.53, 3.49, 27.24], [-4.47, 8.43, 27.24], [-1.97, 5.96, 26.27], [1.5, 5.46, 25.08], [-5.44, 6.46, 25.09], [-0.98, 2.99, 24.04], [2.49, 7.45, 22.95], [-0.48, 6.45, 22.95], [-5.94, 7.94, 21.79], [-0.51, 1.57, 20.94], [-1.46, 4.39, 20.95], [1.0, 6.93, 19.55], [0.47, 3.6, 18.49], [-4.43, 8.31, 18.5], [-1.98, 5.95, 18.19], [-2.46, 7.43, 29.26], [-3.47, 10.44, 29.26], [-4.94, 4.97, 28.24], [-1.45, 9.44, 27.24], [-2.49, 2.48, 27.24], [-7.92, 3.98, 26.27], [-4.45, 3.48, 25.08], [0.51, 8.44, 25.09], [-2.96, 8.93, 24.04], [-3.46, 5.46, 22.95], [-6.43, 4.47, 22.95], [-3.96, 1.99, 21.78], [-2.49, 7.53, 20.95], [-3.44, 10.33, 20.95], [-4.94, 4.97, 19.55], [-1.5, 9.56, 18.51], [-2.45, 2.35, 18.52], [-7.93, 3.97, 18.18]], "relaxed_positions_A": [[-3.97, 3.97, 6.58], [-1.99, 5.95, 6.58], [-3.97, 5.95, 8.5], [-1.98, 3.96, 8.5], [-3.97, 3.96, 10.52], [-1.98, 5.95, 10.49], [-3.96, 5.95, 12.48], [-1.98, 3.97, 12.48], [-3.96, 3.96, 14.41], [-1.98, 5.95, 14.52], [-4.13, 5.96, 16.56], [-1.95, 3.88, 16.41], [-3.97, 7.93, 6.58], [-1.99, 9.91, 6.58], [-3.97, 9.91, 8.5], [-1.98, 7.93, 8.5], [-3.97, 7.93, 10.52], [-1.98, 9.92, 10.49], [-3.97, 9.91, 12.47], [-1.98, 7.92, 12.48], [-3.98, 7.92, 14.4], [-1.99, 9.94, 14.42], [-3.99, 9.87, 16.38], [-2.01, 8.02, 16.41], [-7.93, 3.97, 6.58], [-5.95, 5.95, 6.58], [-0.0, 1.98, 8.5], [-5.95, 3.96, 8.5], [-3.97, 11.9, 10.52], [-5.95, 5.95, 10.49], [0.01, 1.98, 12.47], [-5.95, 3.96, 12.46], [-3.97, 11.9, 14.42], [-5.93, 5.92, 14.46], [0.03, 2.03, 16.38], [-5.85, 3.91, 16.51], [0.0, 3.97, 6.58], [1.98, 5.95, 6.58], [-0.0, 5.95, 8.5], [-5.95, 7.93, 8.5], [0.0, 3.96, 10.52], [1.98, 5.95, 10.49], [-0.01, 5.95, 12.48], [1.98, 3.97, 12.48], [0.01, 3.98, 14.4], [1.97, 5.97, 14.46], [0.16, 5.94, 16.55], [-5.95, 7.93, 16.4], [0.0, 7.93, 6.58], [-1.99, 1.98, 6.58], [-0.0, 9.91, 8.5], [1.98, 7.93, 8.5], [0.0, 7.93, 10.52], [-1.98, 1.98, 10.49], [0.0, 9.91, 12.47], [1.98, 7.93, 12.46], [-0.01, 7.93, 14.41], [-1.97, 1.96, 14.43], [-3.96, 1.98, 16.37], [1.89, 7.99, 16.51], [-0.49, 1.48, 29.34], [-1.49, 4.49, 29.34], [1.0, 6.95, 28.31], [0.52, 3.48, 27.32], [-4.48, 8.42, 27.32], [-1.98, 5.95, 26.35], [1.49, 5.46, 25.16], [-5.45, 6.45, 25.16], [-0.99, 2.98, 24.12], [2.48, 7.44, 23.03], [-0.49, 6.45, 23.03], [-5.95, 7.94, 21.89], [-0.52, 1.57, 21.0], [-1.49, 4.4, 20.98], [1.0, 6.86, 19.47], [0.45, 3.57, 18.49], [-4.42, 8.33, 18.49], [-1.98, 5.95, 18.14], [-2.47, 7.42, 29.34], [-3.47, 10.43, 29.34], [-4.95, 4.96, 28.31], [-1.46, 9.43, 27.32], [-2.5, 2.47, 27.32], [-7.93, 3.97, 26.35], [-4.46, 3.47, 25.16], [0.5, 8.43, 25.16], [-2.97, 8.93, 24.12], [-3.47, 5.46, 23.03], [-6.44, 4.47, 23.03], [-3.96, 1.99, 21.82], [-2.47, 7.5, 20.98], [-3.44, 10.34, 21.0], [-4.96, 5.04, 19.47], [-1.5, 9.58, 18.5], [-2.46, 2.32, 18.5], [-7.93, 3.97, 18.19]], "largest_force_eV_per_A": 0.026}, "run_times": ["structure search with the learned potential PET-MAD and D3 (96 atoms): 206 s on 16 vCPUs (AMD EPYC).", "r²SCAN+rVV10 relaxation of a slab in our DFT code, 7 runs (36 to 96 atoms): 31 to 494 s each on 16 vCPUs (AMD EPYC, Intel Xeon).", "r²SCAN+rVV10 single point of a slab in our DFT code, 7 runs (36 to 96 atoms): 35 to 579 s each on 16 vCPUs (Intel Xeon)."]}